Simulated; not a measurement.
{"material": "amorphous SiO₂/largely crystalline HfO₂ with an oxide layer of 75% Al and 25% Sc", "family": "dipole layers between amorphous silica and largely crystalline hafnia", "design": {"dopant": "Sc", "codopant": "Al", "share": 75}, "added_cations_1e14_per_cm2": {"Al": 5.44, "Sc": 1.81}, "method": "Learned potentials made this structure. NEP89 quenched the two films, and PET-MAD relaxed them, and then, with every mass set to 25 u, melted the middle of the stack at 5000 K, held it at 3200 K for 4.5 ps, cooled it to 1400 K in 9 ps and then to 100 K, and relaxed it. r²SCAN at 500 eV (PAW, Γ point, dipole correction) then relaxed it for up to 12 steps, towards 0.12 eV/Å. Atoms tagged 0 stayed where the potentials put them, and those tagged 2 moved as one body. The undoped stacks' and crystalline oxides' values were calculated beforehand in the DFT code, with the same PAW files. A threshold shift is the vacuum step of a blank, which is the same stack with a layer of HfO₂, less this stack's.", "check_against_measurements": "This method missed its check: for six elements, differences between mean shifts were 0.32 V off, where 0.25 was allowed and predicting no change gives 0.44. That supports a large change's direction, and not its size. The other quantities are unchecked. Measured with Al alone, in other stacks: +40 mV for each 10¹⁴/cm² (Suarez-Segovia et al., IEEE Electron Device Letters), and +0.12 V for 0.56 nm of its oxide (Zheng et al., IEEE Transactions on Electron Devices, 2022). Measured with Sc alone, in other stacks: −0.05 V for a whole film of its oxide, with fixed charge taken out (Adachi et al., ECS Transactions 11(4), 157, 2007).", "limits": "There is no silicon channel, gate metal or fixed charge, and the layer was put at the interface by hand. The potentials have no explicit long-range electrostatics. PET-MAD's energies favour large dipoles more than r²SCAN's do, so it probably exaggerates differences between layers. The slab's free faces can set its gap. The melt's height is fixed by an assumed volume for each oxide, which the added thickness mostly repeats.", "note": "This is one small glass. Its step scatters from glass to glass by 0.6 to 1.2 V, depending on the layer, so only the mean of many is a prediction. A state's shares are as the DFT code divides it among the atoms, and another division would give other shares.", "zero_of_the_shifts": "The blank only adds HfO₂ to HfO₂, which should shift nothing, yet its vacuum step lies 0.26 ± 0.05 V from that of the stack with no layer, for an unknown cause. So the zero of these shifts is unsure by about that much, and those from the blank were mostly more negative than the measured ones.", "threshold_shift_of_all_cells_V": {"mean": 0.098, "standard_error": 0.076, "cells": 128, "mean_from_the_stack_with_no_layer": 0.363}, "r2SCAN": {"vacuum_step_hafnia_less_silica_eV": -2.291, "slab_gap_eV": 3.873, "highest_filled_state_shares": {"O": 0.95, "Si": 0.02, "Hf": 0.0, "Al": 0.02, "Sc": 0.0}, "lowest_empty_state_shares": {"O": 0.4, "Si": 0.0, "Hf": 0.6, "Al": 0.0, "Sc": 0.0}, "threshold_shift_V": 0.666, "largest_force_left_eV_per_angstrom": 0.031, "dopants": {"Al": {"effective_coordination_number": 4.24, "oxygen_bond_angstrom": 1.796, "share_of_its_oxygens_on_Si": 0.53, "share_of_its_oxygens_on_Hf": 0.37}, "Sc": {"effective_coordination_number": 5.76, "oxygen_bond_angstrom": 2.158, "share_of_its_oxygens_on_Si": 0.18, "share_of_its_oxygens_on_Hf": 0.64}}, "Si_O_Si_bridges": 42, "oxygens_on_one_Si": 12, "O_O_bonds": 0}, "structure_from_the_learned_potentials": {"cell_angstrom": [10.5, 10.5, 28.0], "elements": "O Si O O O O O O O O O O O Si Si Si O O Si Si O O O O Si Si O Si Si O Si O Si O O O O Si O Si Si O O O Si O O O O O Si O O O O O O O Si O Si O Si O O Si Si Si Si O O O O Hf O O O Hf O O O Hf O O Hf O O Hf Hf O O Hf O O O O Hf O O O O Hf Hf O Hf O Hf Hf O Hf O O O Hf O O Hf O O Hf O O O Hf Hf O Hf O O O O Hf Hf O O Hf O O O O O Hf O O Al Sc O Al O O Al O O Al O O O O O Sc O O Al Al", "tags": "10011000111011110011001000001110011011000111110101101001111000011100110012112122211122112221111112212122222121121222112122112111221221122111222111111111111111111111", "positions_angstrom": [[9.109, 0.428, 11.13], [8.002, 7.991, 5.98], [7.133, 3.147, 7.351], [8.007, 6.517, 9.441], [0.6, 7.851, 12.859], [8.863, 3.274, 5.444], [6.727, 7.056, 5.594], [1.797, 2.548, 8.43], [9.412, 9.958, 13.569], [3.454, 6.757, 15.386], [3.36, 7.855, 9.836], [3.029, 1.208, 6.516], [1.115, 0.188, 11.428], [8.424, 0.31, 12.573], [8.706, 4.926, 11.934], [5.13, 10.313, 14.808], [7.755, 9.486, 5.319], [6.931, 1.698, 5.094], [2.885, 4.482, 12.392], [5.58, 9.433, 12.084], [6.109, 5.636, 7.726], [7.339, 0.576, 7.455], [8.372, 3.789, 10.855], [2.779, 5.827, 8.332], [5.842, 5.8, 6.139], [6.678, 1.872, 8.222], [9.803, 2.257, 7.899], [6.895, 0.259, 5.896], [4.591, 8.777, 9.371], [1.573, 5.427, 12.901], [0.714, 6.54, 11.962], [10.271, 7.116, 8.111], [10.006, 3.238, 6.581], [0.366, 2.492, 10.553], [2.378, 2.916, 12.104], [5.298, 10.439, 5.898], [3.362, 5.214, 10.976], [6.768, 3.48, 10.781], [10.113, 4.796, 7.027], [2.876, 5.554, 6.732], [8.895, 7.682, 8.77], [6.809, 2.173, 9.783], [6.062, 4.811, 10.086], [4.639, 9.928, 13.294], [10.323, 10.123, 10.406], [9.296, 4.291, 13.303], [8.03, 8.326, 7.565], [1.354, 6.675, 10.504], [1.516, 6.285, 6.147], [6.971, 10.234, 12.355], [1.137, 1.829, 11.847], [4.183, 9.732, 8.064], [6.161, 3.032, 12.21], [0.881, 2.665, 5.932], [4.234, 6.1, 6.009], [9.56, 8.734, 9.915], [5.84, 7.879, 12.261], [5.017, 9.766, 10.593], [2.787, 6.338, 9.884], [3.01, 3.944, 6.539], [10.464, 6.344, 6.688], [6.355, 4.455, 5.324], [4.367, 0.51, 7.102], [9.794, 5.992, 11.499], [0.33, 0.313, 9.036], [6.439, 6.138, 9.21], [2.219, 2.569, 6.85], [7.271, 3.165, 5.738], [0.424, 1.934, 9.021], [5.736, 7.618, 9.234], [9.401, 7.14, 5.682], [5.075, 1.674, 8.004], [7.419, 10.318, 18.185], [8.873, 10.084, 22.478], [5.034, 9.488, 18.091], [10.325, 10.226, 18.308], [5.373, 8.621, 21.084], [8.764, 6.14, 18.641], [1.873, 0.844, 20.898], [1.874, 3.369, 21.086], [7.124, 0.878, 22.853], [6.834, 8.618, 17.26], [1.944, 2.006, 17.22], [8.785, 7.886, 17.392], [7.122, 7.502, 21.374], [3.622, 6.128, 22.845], [6.313, 6.111, 14.679], [3.654, 3.226, 17.526], [1.874, 10.086, 22.479], [3.624, 8.936, 22.905], [8.871, 0.838, 20.895], [5.553, 0.77, 18.79], [7.096, 1.997, 19.381], [3.844, 4.602, 13.701], [10.054, 1.699, 15.654], [7.041, 7.311, 19.221], [7.014, 3.631, 17.033], [3.624, 0.878, 22.849], [1.874, 8.619, 21.087], [6.363, 9.415, 15.498], [5.374, 6.095, 20.892], [1.83, 5.858, 18.744], [3.623, 2.253, 21.378], [8.873, 3.364, 21.089], [5.373, 4.838, 22.474], [7.12, 3.688, 22.904], [3.622, 7.505, 21.376], [0.245, 3.247, 17.122], [7.122, 8.936, 22.901], [3.623, 8.31, 16.942], [3.62, 1.704, 19.154], [0.124, 3.685, 22.904], [8.244, 5.337, 16.849], [5.374, 10.087, 22.478], [8.875, 8.615, 21.086], [0.12, 6.126, 22.854], [8.858, 1.093, 18.799], [3.541, 7.178, 19.17], [8.877, 6.088, 20.893], [1.724, 0.686, 18.752], [1.868, 6.093, 20.895], [3.624, 3.688, 22.904], [10.487, 4.822, 18.49], [0.255, 8.496, 17.275], [0.123, 7.499, 21.379], [1.789, 7.112, 17.149], [5.306, 5.971, 18.81], [2.161, 9.461, 17.898], [0.124, 8.935, 22.906], [7.123, 6.129, 22.845], [5.454, 2.189, 17.375], [1.873, 4.837, 22.477], [7.122, 2.251, 21.379], [0.144, 7.273, 19.173], [3.664, 4.592, 18.965], [0.124, 2.25, 21.378], [5.373, 3.37, 21.083], [5.38, 7.16, 17.184], [6.907, 4.746, 18.781], [0.206, 2.068, 19.233], [5.376, 0.844, 20.897], [8.873, 4.836, 22.478], [0.121, 0.876, 22.849], [8.754, 2.69, 17.566], [0.05, 0.434, 14.583], [1.6, 5.831, 15.314], [2.066, 4.531, 16.956], [4.713, 5.55, 15.002], [3.844, 9.872, 15.718], [7.551, 3.443, 15.056], [6.872, 6.967, 13.262], [7.344, 5.637, 12.292], [10.429, 6.906, 15.391], [9.998, 8.241, 14.164], [8.284, 1.718, 13.396], [8.422, 7.448, 13.986], [10.429, 4.202, 15.414], [0.382, 9.42, 15.427], [0.416, 1.778, 13.342], [8.669, 5.607, 14.933], [5.619, 1.361, 14.689], [4.988, 4.483, 16.494], [6.656, 2.442, 13.787], [9.524, 2.87, 14.33]]}, "structure_after_r2SCAN": {"cell_angstrom": [10.5, 10.5, 28.0], "elements": "O Si O O O O O O O O O O O Si Si Si O O Si Si O O O O Si Si O Si Si O Si O Si O O O O Si O Si Si O O O Si O O O O O Si O O O O O O O Si O Si O Si O O Si Si Si Si O O O O Hf O O O Hf O O O Hf O O Hf O O Hf Hf O O Hf O O O O Hf O O O O Hf Hf O Hf O Hf Hf O Hf O O O Hf O O Hf O O Hf O O O Hf Hf O Hf O O O O Hf Hf O O Hf O O O O O Hf O O Al Sc O Al O O Al O O Al O O O O O Sc O O Al Al", "tags": "10011000111011110011001000001110011011000111110101101001111000011100110012112122211122112221111112212122222121121222112122112111221221122111222111111111111111111111", "positions_angstrom": [[8.864, 0.455, 10.984], [8.002, 7.991, 5.98], [7.133, 3.147, 7.351], [7.964, 6.535, 9.431], [0.359, 7.814, 12.844], [8.863, 3.274, 5.444], [6.727, 7.056, 5.594], [1.797, 2.548, 8.43], [9.129, 10.006, 13.396], [2.997, 6.824, 15.179], [3.332, 7.818, 9.84], [3.029, 1.208, 6.516], [0.875, 0.202, 11.495], [8.135, 0.359, 12.412], [8.501, 5.014, 11.822], [4.68, 10.383, 14.63], [7.755, 9.486, 5.319], [6.931, 1.698, 5.094], [2.681, 4.452, 12.376], [5.279, 9.488, 11.996], [6.109, 5.636, 7.726], [7.339, 0.576, 7.455], [8.164, 3.874, 10.764], [2.779, 5.827, 8.332], [5.842, 5.8, 6.139], [6.678, 1.872, 8.222], [9.803, 2.257, 7.899], [6.895, 0.259, 5.896], [4.522, 8.772, 9.335], [1.341, 5.394, 12.835], [0.545, 6.55, 11.893], [10.271, 7.116, 8.111], [10.006, 3.238, 6.581], [0.252, 2.512, 10.521], [2.198, 2.877, 12.142], [5.298, 10.439, 5.898], [3.2, 5.166, 10.98], [6.57, 3.53, 10.696], [10.113, 4.796, 7.027], [2.876, 5.554, 6.732], [8.895, 7.682, 8.77], [6.723, 2.181, 9.782], [5.902, 4.897, 10.054], [4.241, 10.01, 13.104], [10.171, 10.162, 10.392], [9.032, 4.335, 13.181], [8.03, 8.326, 7.565], [1.281, 6.72, 10.489], [1.516, 6.285, 6.147], [6.689, 10.24, 12.288], [0.931, 1.848, 11.855], [4.183, 9.732, 8.064], [5.868, 3.114, 12.081], [0.881, 2.665, 5.932], [4.234, 6.1, 6.009], [9.512, 8.727, 9.933], [5.459, 7.922, 12.169], [4.842, 9.853, 10.494], [2.711, 6.326, 9.881], [3.01, 3.944, 6.539], [10.464, 6.344, 6.688], [6.355, 4.455, 5.324], [4.367, 0.51, 7.102], [9.646, 6.007, 11.37], [0.306, 0.312, 9.056], [6.39, 6.192, 9.187], [2.219, 2.569, 6.85], [7.271, 3.165, 5.738], [0.417, 1.933, 9.006], [5.717, 7.677, 9.202], [9.401, 7.14, 5.682], [5.075, 1.674, 8.004], [6.88, 10.353, 17.91], [8.324, 10.071, 22.225], [4.524, 9.49, 17.883], [9.81, 10.234, 18.086], [4.823, 8.607, 20.832], [8.238, 6.145, 18.42], [1.324, 0.83, 20.645], [1.324, 3.356, 20.833], [6.574, 0.864, 22.601], [6.339, 8.616, 17.04], [1.451, 2.02, 17.01], [8.274, 7.901, 17.189], [6.573, 7.489, 21.122], [3.072, 6.115, 22.593], [5.937, 6.186, 14.563], [3.14, 3.248, 17.349], [1.324, 10.072, 22.226], [3.075, 8.923, 22.653], [8.322, 0.825, 20.642], [5.02, 0.786, 18.535], [6.555, 2.009, 19.121], [3.597, 4.576, 13.703], [9.591, 1.703, 15.524], [6.496, 7.32, 18.972], [6.534, 3.638, 16.868], [3.074, 0.865, 22.596], [1.324, 8.605, 20.834], [5.864, 9.424, 15.293], [4.824, 6.081, 20.64], [1.335, 5.865, 18.52], [3.074, 2.24, 21.126], [8.324, 3.35, 20.837], [4.824, 4.824, 22.222], [6.571, 3.675, 22.652], [3.072, 7.491, 21.123], [-0.247, 3.257, 16.97], [6.573, 8.923, 22.648], [3.122, 8.382, 16.71], [3.094, 1.722, 18.928], [-0.425, 3.672, 22.652], [7.744, 5.343, 16.655], [4.825, 10.074, 22.225], [8.325, 8.602, 20.834], [-0.429, 6.113, 22.602], [8.326, 1.081, 18.549], [3.037, 7.173, 18.934], [8.327, 6.074, 20.641], [1.195, 0.692, 18.516], [1.318, 6.079, 20.643], [3.074, 3.674, 22.651], [9.985, 4.844, 18.304], [-0.247, 8.478, 17.096], [-0.427, 7.485, 21.127], [1.318, 7.128, 16.943], [4.78, 5.952, 18.526], [1.657, 9.469, 17.71], [-0.426, 8.922, 22.653], [6.573, 6.116, 22.593], [4.915, 2.215, 17.124], [1.323, 4.823, 22.225], [6.572, 2.237, 21.127], [-0.371, 7.288, 18.948], [3.126, 4.575, 18.815], [-0.426, 2.237, 21.126], [4.824, 3.357, 20.831], [4.859, 7.2, 16.938], [6.424, 4.759, 18.606], [-0.326, 2.069, 18.997], [4.826, 0.831, 20.644], [8.324, 4.822, 22.225], [-0.428, 0.862, 22.597], [8.253, 2.713, 17.382], [-0.299, 0.47, 14.473], [1.148, 5.875, 15.144], [1.589, 4.556, 16.772], [4.332, 5.665, 14.943], [3.36, 9.983, 15.513], [7.126, 3.487, 14.891], [6.514, 7.054, 13.162], [7.174, 5.751, 12.262], [9.963, 6.922, 15.266], [9.639, 8.279, 14.022], [7.957, 1.772, 13.226], [8.027, 7.586, 13.895], [9.962, 4.236, 15.303], [0.005, 9.437, 15.286], [0.123, 1.846, 13.3], [8.218, 5.643, 14.747], [5.238, 1.403, 14.513], [4.54, 4.644, 16.496], [6.301, 2.468, 13.633], [9.164, 2.903, 14.187]]}, "run_times": ["melt and quench of 2 cells with the learned potential PET-MAD, 64 runs (164 atoms): 2,439 to 7,395 s each on 4 vCPUs (AMD EPYC, Intel Xeon).", "r²SCAN relaxation, 128 runs (164 atoms): 96 to 941 s each on 16 vCPUs (AMD EPYC, Intel Xeon).", "HSE06 single point, 4 runs (164 atoms): 360 to 808 s each on 16 vCPUs (AMD EPYC, Intel Xeon)."]}